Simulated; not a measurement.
{"formula": "Sr2NiPd3Ge4", "space_group": "P-4m2", "property": "plasma frequency and Fermi velocity", "method": {"name": "r²SCAN", "program": "The DFT code and BoltzTraP2 26.3.1", "known_error": "In our tests on 28 metals, its plasma frequencies missed the measured ones by 13% in the median and were mostly too high, most of all in the magnets Fe and FeSn, at 1.7 and 2.6 times the measured."}, "notes": ["BoltzTraP2 interpolated the bands from 276 irreducible k-points. The sums over the Fermi surface are at 300 K, without spin–orbit coupling. The plasma frequency is Drude's, unscreened. All electrons are taken to have one mean free path λ, which isn't calculated. Correlations that make electrons heavier are left out."], "structure": {"cell": {"a": 4.342, "c": 10.236}, "sites": [["Sr", "2g", 0, 0.5, 0.2489], ["Ni", "1a", 0, 0, 0], ["Pd", "1b", 0.5, 0.5, 0], ["Pd", "2g", 0, 0.5, 0.6313], ["Ge", "1c", 0.5, 0.5, 0.5], ["Ge", "1d", 0, 0, 0.5], ["Ge", "2g", 0, 0.5, 0.8847]], "relaxed_in": "r²SCAN", "starting_structure": "a calculated one from the Alexandria database"}, "values": {"plasma_frequency_eV": 4.91, "rms_fermi_velocity_1e5_m_per_s": 6.14, "resistivity_times_mean_free_path_1e-16_ohm_m2": 12.8, "lowest_plasma_frequency_eV": 2.95, "highest_plasma_frequency_eV": 5.64, "resistivity_times_mean_free_path_along_best_axis_1e-16_ohm_m2": 9.55, "resistivity_times_mean_free_path_along_worst_axis_1e-16_ohm_m2": 39.9}, "ground_state": {"method": "r²SCAN", "program": "dft", "energy_above_hull_meV_per_atom": 44, "magnetic_order": "none"}, "notes_on_the_results": {"notes": ["The plasma frequency is 5.64 eV in the ab plane and 2.95 along c, with a root mean square of 4.91. On their own k-mesh, these sums have 0.47 states per eV and atom at the Fermi level.", "The resistivity times λ is 9.55 × 10⁻¹⁶ Ω m² in the ab plane and 39.9 along c, with a harmonic mean of 12.8."]}, "run_times": {"this_property": ["r²SCAN single point with band energies (10 atoms, 256 k-points, bands at 50 k-points): 47 s on 4 vCPUs (AMD EPYC).", "r²SCAN single point with band energies, 4 runs (10 atoms, 256 k-points): from 16 s (bands at 126 k-points) to 35 s (bands at 320 k-points) on 16 vCPUs (AMD EPYC), summing to 1.7 min.", "BoltzTraP2, band interpolation and Boltzmann transport, 3 runs (10 atoms, 8 bands): from 6 s (50 irreducible k-points) to 8 s (126 irreducible k-points) on 4 vCPUs (Intel Xeon), summing to 21 s.", "Together these used 32 vCPU-minutes."]}}